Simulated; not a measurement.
{"formula": "C10H10CdCl2N2", "space_group": "P2_1/c", "property": "refractive index and optical absorption", "method": {"name": "r²SCAN+rVV10 by independent particles, moved to HSE06's gap, without excitons, local fields, phonons or spin–orbit coupling", "program": "dft", "known_error": "In our tests on 54 crystals with direct gaps over 1.2 eV, it missed the refractive index measured below the gap by 3% on average, while Abbe numbers were about a quarter too high, and absorption near the edge was often only half the measured."}, "notes": ["Local fields would lower the index and the absorption most for light polarised perpendicular to its chains.", "The onsets rest on HSE06's gap, which is too narrow in such halides, and leave out excitons, which lower a real edge and so take back part of that error. In our tests on five, that gap lay from 1.5 eV under the measured edge of absorption to 0.3 above it.", "Coordinates of k are in the reciprocal axes of the conventional cell.", "The remaining notes are on the crystal's structure and ground state.", "The gap in r²SCAN+rVV10 is typically 20 to 30% too narrow, by our tests."], "values": {"refractive_index_at_long_wavelengths": 1.76, "electronic_permittivity": 3.08, "refractive_index_at_589_nm": 1.79, "refractive_index_at_589_nm_by_polarisation": {"at 19° from a": 1.61, "along b": 1.87, "at 25° from c": 1.88}, "birefringence_at_long_wavelengths": 0.253, "birefringence_at_589_nm": 0.277, "abbe_number": 31, "onset_of_direct_absorption_at_1_per_μm_eV": 5.01, "onset_above_band_gap_eV": 0.35, "onset_of_direct_absorption_at_10_per_μm_eV": 5.7, "direct_absorption_at_589_nm_per_μm": 0, "efficiency_of_an_ideal_solar_cell_0.5_μm_thick_by_direct_absorption_percent": 0.0}, "structure": {"cell": {"a": 3.757, "b": 8.503, "c": 17.674, "beta": 96.08}, "sites": [["N", "4e", 0.0539, 0.202, 0.0908], ["H", "4e", 0.0881, 0.0901, 0.3923], ["H", "4e", 0.2004, 0.5344, 0.239], ["H", "4e", 0.1769, 0.6336, 0.9844], ["H", "4e", 0.285, 0.051, 0.1723], ["H", "4e", 0.3842, 0.2402, 0.7732], ["Cd", "2a", 0, 0, 0], ["C", "4e", 0.0002, 0.5275, 0.8756], ["C", "4e", 0.0491, 0.6507, 0.927], ["C", "4e", 0.1596, 0.059, 0.6973], ["C", "4e", 0.2064, 0.1723, 0.1612], ["C", "4e", 0.2632, 0.2119, 0.7164], ["Cl", "4e", 0.4623, 0.151, 0.9228]], "relaxed_in": "r²SCAN+rVV10", "starting_structure": "a measured one from the Crystallography Open Database"}, "ground_state": {"method": "r²SCAN+rVV10", "program": "dft", "energy_above_hull_meV_per_atom": 186, "magnetic_order": "none"}, "notes_on_the_results": {"notes": ["Every transition is moved up by 0.98 eV, which makes the least direct gap 4.94 eV, as in HSE06. The band gap in HSE06 is 4.66 eV, and without phonons nothing is absorbed between the two.", "The transition across r²SCAN+rVV10's least direct gap, at the zone-boundary point k = (0.5, 0, 0), is weak: its Kane energy 2|p|²/m is 0.02 eV, as a mean over polarisations. That is summed over the 2 transitions within about 0.03 eV of the lowest. The first transition at that point whose mean Kane energy is 1 eV or more lies 0.79 eV higher.", "Some polarisation reaches 1 per μm at 4.98 eV, and at 5.10 eV all of them do, a spread of 0.11 eV. The first polarisation lies at 17° from c and the last at 34° from a, 79° apart.", "Up to 12 eV, the mean ε₂, smoothed, has peaks of 4.6 at 5.9 eV, 6.4 at 6.6 eV and 2.2 at 8.7 eV."]}, "run_times": {"this_property": ["HSE06 single point with band energies (50 atoms, 15 k-points, bands at 8 k-points): 54 s on 16 vCPUs (AMD EPYC).", "r²SCAN+rVV10 single point with independent-particle optics, 2 runs (50 atoms, 36 k-points): 45 s (1 k-point for the optics, 79 empty bands) and 4.3 min (130 empty bands) on 16 vCPUs.", "Together these used 96 vCPU-minutes."]}}